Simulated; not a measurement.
{"formula": "YPd5Ga2", "space_group": "Immm", "property": "optical response and colour of a metal", "method": {"name": "r²SCAN", "program": "dft", "known_error": "In our tests on 21 metals, its reflectance near 633 nm missed the measured one by 4 percentage points in the median, but by 19 to 28 in copper, TiN and AuAl₂, and in an earlier test by 38 in VN."}, "notes": ["The spectrum is that of independent particles, without local fields or spin–orbit coupling. The free electrons' damping isn't calculated, but taken as 0.1 eV. The transitions between bands are smeared by 0.1 eV, and their lifetimes, which would smooth peaks and dips, are left out.", "A reflectance is a flat surface's at normal incidence, and the colour is that of its mirror reflection in daylight. They and ε are means over polarisations. The film is free-standing and has that mean ε, and the sunlight is AM1.5G. The sphere is far smaller than the wavelength, and a value for a range is a mean over photon energy.", "The lowest plasmon is taken as the first energy at which ε₁ rises through zero with an ε₂ under 2, or under 5 if that zero is sharp."], "caution": "The crystal's structure or ground state is in some doubt; see the notes after the results.", "structure": {"cell": {"a": 3.825, "b": 7.026, "c": 10.143}, "sites": [["Y", "2a", 0, 0, 0], ["Pd", "2d", 0.5, 0, 0.5], ["Pd", "8l", 0, 0.2018, 0.3605], ["Ga", "4j", 0.5, 0, 0.2578]], "relaxed_in": "r²SCAN", "starting_structure": "a calculated one from the Alexandria database"}, "values": {"unscreened_plasma_energy_of_free_electrons_eV": 4.53, "least_unscreened_plasma_energy_over_polarisations_eV": 3.6, "polarisation_of_plasmon_and_onset": "along b", "lowest_plasmon_eV": null, "interband_onset_eV": null, "reflectance_percent": {"450 nm": 60, "550 nm": 60, "633 nm": 61, "650 nm": 61}, "permittivity_at_633_nm": {"ε1": -5.5, "ε2": 23}, "interband_ε2": {"0.5 eV": 37, "0.75 eV": 40, "1 eV": 35, "1.25 eV": 28, "1.5 eV": 29, "2 eV": 22, "3 eV": 9.7, "5 eV": 5.4}, "plasmonic_quality_−ε1/ε2_at_633_nm": 0.25, "colour_CIELAB": {"L*": 82, "a*": 0, "b*": 0, "C*": 0}, "sunlight_absorbed_by_an_opaque_piece_percent": 38, "daylight_through_a_10_nm_film_percent": 21, "width_of_hyperbolic_range_eV": 0.0, "absorption_of_a_small_sphere_in_water_um2_per_um3": {"400 to 700 nm": 17, "700 to 1350 nm": 4.6}, "mean_interband_ε2_from_800_to_2500_nm": 34}, "ground_state": {"method": "r²SCAN", "program": "dft", "energy_above_hull_meV_per_atom": 95, "magnetic_order": "none"}, "notes_on_the_results": {"notes": ["The free electrons' plasma energy is 4.53 eV (3.8 along a, 5.8 along b and 3.6 along c). The plasmon is given for light polarised along b, where the crystal conducts best. That polarisation's ε₁ first rises through zero at 9.50 eV, but with an ε₂ of 2.5 that is too damped to count as a plasmon. With such a loss a zero counts only if its width is under a fifth of its energy, and this one's width is more than that energy. That polarisation has no plasmon up to 24 eV.", "For light polarised along b, the ε₂ of the transitions between bands is already over 1 at 0.3 eV, the lowest energy that is looked at, so no onset is given.", "At 633 nm, depending on the polarisation, it reflects 61% along a, 63% along b and 57% along c, a contrast of 6 points.", "The absorption of a small sphere of it in water has no strong, clear peak between 0.5 and 5 eV, but rises to 83 μm² per μm³ by 5 eV. The sphere's plasmon needs ε₁ near −3.5 and a small ε₂.", "From 0.49 eV to 1.67 eV, ε₁ is negative for one polarisation and positive for another, and that is the widest of several such stretches. But to count as hyperbolic it has to be larger in size than ε₂ in both, and no such range is 0.05 eV wide. Within that stretch it comes nearest at 1.40 eV, where ε is 7.7 + 30i along a, −6.5 + 25i along b and −0.05 + 29i along c.", "The remaining notes are on the crystal's structure and ground state.", "Another structure of this formula, one built by analogy with a form of YPd₅Al₂, in space group I4/mmm, lies 85 meV per atom below the crystal."]}, "run_times": {"this_property": ["r²SCAN single point with independent-particle optics (8 atoms, 540 k-points, 270-point k-mesh for the optics, 136 bands, k·p interpolation between the k-points): 2.2 min on 4 vCPUs (Intel Xeon)."]}}